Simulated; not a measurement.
{"formula": "K2TcBr5Cl", "space_group": "I4mm", "property": "electric field gradients and quadrupole couplings", "method": {"name": "r²SCAN+rVV10", "program": "dft", "known_error": "In our tests on 74 crystals, none a known magnet or with a U, 83 quadrupole couplings lay typically 10% from the measured ones, but small ones can be far off, and in four salts with nearly degenerate d orbitals Fe's Mössbauer splittings were mostly 1.6 to 3 times too large."}, "notes": ["The gradients are for atoms at rest. Vzz is the tensor's principal value of largest size. A coupling is the size of eQVzz/h, for the isotope's tabulated quadrupole moment Q (Stone, IAEA, INDC(NDS)-0833, 2021). A site's number counts its element's sites in the structure's order.", "The gradients are those of the magnetic state, whose order, uneven filling of the orbitals or slight distortion can give a site a gradient or an asymmetry that the structure's symmetry forbids. Where it makes a site's atoms differ, the largest is given. An NQR line leaves out the hyperfine field of that order, which would split it.", "The remaining notes are on the crystal's structure and ground state.", "Without a U, the gap in r²SCAN+rVV10 of a compound with moments on an open d shell can be several times too narrow.", "r²SCAN+rVV10 can choose the wrong magnetic order, or give one to a crystal that really has none."], "structure": {"cell": {"a": 7.259, "c": 10.075}, "sites": [["K", "4b", 0, 0.5, 0], ["Tc", "2a", 0, 0, 0.2481], ["Br", "2a", 0, 0, 0.4963], ["Br", "8c", 0.245, 0.245, 0.2499], ["Cl", "2a", 0, 0, 0.0136]], "relaxed_in": "r²SCAN+rVV10", "starting_structure": "a calculated one from the Alexandria database"}, "values": {"sites": {"K": {"Vzz_1e21_V_per_m2": 0.156, "asymmetry": 0.19, "isotope": "39K", "quadrupole_coupling_size_MHz": 0.227, "highest_NQR_line_MHz": 0.114}, "Tc": {"Vzz_1e21_V_per_m2": -1.94, "asymmetry": 0.02, "isotope": "99Tc", "quadrupole_coupling_size_MHz": 6.04, "highest_NQR_line_MHz": 1.01}, "Br1": {"Vzz_1e21_V_per_m2": 30.6, "asymmetry": 0.01, "isotope": "79Br", "quadrupole_coupling_size_MHz": 228, "highest_NQR_line_MHz": 114}, "Br2": {"Vzz_1e21_V_per_m2": 30.4, "asymmetry": 0.04, "isotope": "79Br", "quadrupole_coupling_size_MHz": 227, "highest_NQR_line_MHz": 114}, "Cl": {"Vzz_1e21_V_per_m2": 13.7, "asymmetry": 0.01, "Vzz_axis": "along c (towards a neighbouring Tc)", "isotope": "35Cl", "quadrupole_coupling_size_MHz": 27.1, "highest_NQR_line_MHz": 13.5}}}, "ground_state": {"method": "r²SCAN+rVV10", "program": "dft", "energy_above_hull_meV_per_atom": 8, "magnetic_order": "antiferromagnetic"}, "notes_on_the_results": {"notes": ["By Löwdin's projections, Cl's p orbital along the axis of Vzz holds 1.66 electrons, and the two across it 1.91 each on average. These counts move charge from anions to cations, so they compare only between sites with like neighbours, and to about 0.03 electron. In our tests such counts followed large changes of a gradient, but not always those of about 10%."]}, "run_times": {"this_property": ["r²SCAN+rVV10 single point with electric field gradients (18 atoms, 72 k-points, spin-polarised): 60 s on 16 vCPUs (Intel Xeon).", "r²SCAN+rVV10 single point (18 atoms, 72 k-points, spin-polarised): 22 s on 16 vCPUs (Intel Xeon).", "Together these used 22 vCPU-minutes."]}}